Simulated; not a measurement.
{"series": "recombinative desorption, as the crystal changes (reaction: NH₂* + H* → NH₃(g); face: (0001); cover of the other sites: H; site: two neighbouring top atoms)", "what_changes": "the crystal", "about": "These values are gathered from the members' own records, and the series may have further members that aren't given here. A pair of members is compared in the methods that have both. The methods disagree on it if two put it in opposite orders, each by more than any stated margin, and it's otherwise too close to tell if one is within that margin. Signs are counted likewise. A percentage is null where the mean size is within the margin. Agreement between methods doesn't show that they're right.", "quantities": [{"quantity": "the barrier from the lowest earlier minimum on the surface to the saddle, in eV", "methods_and_checks": ["Plane-wave PAW DFT on slabs in VASP 6.6.1, with no zero-point terms. A learned potential proposed the structures, r²SCAN+rVV10 converged them, and any other method is a single point on those. This sort of step missed our check against measurements. Against 6 measured barriers to the desorption of H₂ from Si, Ge and diamond, and of HCl and HBr from Ge, with zero-point terms added and the lowest of our mechanisms for each, r²SCAN+rVV10 was off by 0.33 eV on average (15% of their mean size), and too high in 4. On the same structures the error was 0.34 eV (15%) in HSE06-D3(BJ), 0.43 eV (19%) in rev-vdW-DF2, 0.49 eV (21%) in RPBE. Of 8 differences over 0.3 eV between those cases, r²SCAN+rVV10 had the right sign in 8, and was off by 0.63 eV (39%) on average. Most of the references rest on desorption peaks with an assumed prefactor, and are uncertain by about 15%. The largest misses, on diamond, are each for one mechanism. These checks, and any counts of repeated searches, are from calculations in our DFT code, another code. On our DFT code's structures for 81 cases, VASP's barriers and energies differed from that code's by a mean 0.016 eV in r²SCAN+rVV10 (1.4% of their mean size), by 0.009 eV or less in HSE06-D3(BJ) and RPBE (under 1%), and by 0.031 eV in rev-vdW-DF2 (3%). In the 38 quickest of 64 cases that were repeated whole, r²SCAN+rVV10's values differed by a median 0.013 eV (1%). But three of those searches ended with another path or site, and had values up to fourfold, or 1.5 eV, apart. RPBE has no dispersion term, so can put a state that dispersion binds, as it does a large adsorbed molecule, far too high. The methods' agreement is therefore also counted without it."], "members": [{"member": "AlN, at two neighbouring top atoms (Al–NH₂ and Al–H), with one top atom in four uncovered", "note": "Its own record lists a doubt.", "r²SCAN+rVV10": 2.59, "HSE06-D3(BJ)": 2.62, "rev-vdW-DF2": 2.39, "RPBE": 2.33}, {"member": "Al₀.₅Ga₀.₅N, at two neighbouring top atoms (Ga–NH₂ and Ga–H), with one top atom in four uncovered", "note": "Its own record lists a doubt. ", "r²SCAN+rVV10": 1.87, "HSE06-D3(BJ)": 1.92, "rev-vdW-DF2": 1.7, "RPBE": 1.65}], "agreement": {"margin": 0.03, "all methods but RPBE": {"on_each_member's_sign": {"agree": 2, "disagree": 0}, "on_each_pair's_order": {"agree": 1, "disagree": 0}}, "all methods": {"on_each_member's_sign": {"agree": 2, "disagree": 0}, "on_each_pair's_order": {"agree": 1, "disagree": 0}}, "HSE06-D3(BJ) against r²SCAN+rVV10": {"on_each_member's_sign": {"agree": 2, "disagree": 0}, "on_each_pair's_order": {"agree": 1, "disagree": 0}, "mean_difference": 0.04, "mean_absolute_difference_as_percent_of_the_mean_size": 1.8, "mean_absolute_difference_in_changes_between_members_as_percent_of_their_mean_size": 2.8}, "rev-vdW-DF2 against r²SCAN+rVV10": {"on_each_member's_sign": {"agree": 2, "disagree": 0}, "on_each_pair's_order": {"agree": 1, "disagree": 0}, "mean_difference": -0.185, "mean_absolute_difference_as_percent_of_the_mean_size": 8.3, "mean_absolute_difference_in_changes_between_members_as_percent_of_their_mean_size": 4.2}, "RPBE against r²SCAN+rVV10": {"on_each_member's_sign": {"agree": 2, "disagree": 0}, "on_each_pair's_order": {"agree": 1, "disagree": 0}, "mean_difference": -0.24, "mean_absolute_difference_as_percent_of_the_mean_size": 10.8, "mean_absolute_difference_in_changes_between_members_as_percent_of_their_mean_size": 5.6}}}, {"quantity": "the largest rise on the whole way from the reactants to the products, any desorption included, in eV", "methods_and_checks": ["Plane-wave PAW DFT on slabs in VASP 6.6.1, with no zero-point terms. A learned potential proposed the structures, r²SCAN+rVV10 converged them, and any other method is a single point on those. This sort of step missed our check against measurements. Against 6 measured barriers to the desorption of H₂ from Si, Ge and diamond, and of HCl and HBr from Ge, with zero-point terms added and the lowest of our mechanisms for each, r²SCAN+rVV10 was off by 0.33 eV on average (15% of their mean size), and too high in 4. On the same structures the error was 0.34 eV (15%) in HSE06-D3(BJ), 0.43 eV (19%) in rev-vdW-DF2, 0.49 eV (21%) in RPBE. Of 8 differences over 0.3 eV between those cases, r²SCAN+rVV10 had the right sign in 8, and was off by 0.63 eV (39%) on average. Most of the references rest on desorption peaks with an assumed prefactor, and are uncertain by about 15%. The largest misses, on diamond, are each for one mechanism. These checks, and any counts of repeated searches, are from calculations in our DFT code, another code. On our DFT code's structures for 81 cases, VASP's barriers and energies differed from that code's by a mean 0.016 eV in r²SCAN+rVV10 (1.4% of their mean size), by 0.009 eV or less in HSE06-D3(BJ) and RPBE (under 1%), and by 0.031 eV in rev-vdW-DF2 (3%). In the 38 quickest of 64 cases that were repeated whole, r²SCAN+rVV10's values differed by a median 0.013 eV (1%). But three of those searches ended with another path or site, and had values up to fourfold, or 1.5 eV, apart. RPBE has no dispersion term, so can put a state that dispersion binds, as it does a large adsorbed molecule, far too high. The methods' agreement is therefore also counted without it."], "members": [{"member": "AlN, at two neighbouring top atoms (Al–NH₂ and Al–H), with one top atom in four uncovered", "note": "Its own record lists a doubt.", "r²SCAN+rVV10": 4.22, "HSE06-D3(BJ)": 4.27, "rev-vdW-DF2": 3.91, "RPBE": 3.31}, {"member": "Al₀.₅Ga₀.₅N, at two neighbouring top atoms (Ga–NH₂ and Ga–H), with one top atom in four uncovered", "note": "Its own record lists a doubt. ", "r²SCAN+rVV10": 3.21, "HSE06-D3(BJ)": 3.29, "rev-vdW-DF2": 3.04, "RPBE": 2.39}], "agreement": {"margin": 0.03, "all methods but RPBE": {"on_each_member's_sign": {"agree": 2, "disagree": 0}, "on_each_pair's_order": {"agree": 1, "disagree": 0}}, "all methods": {"on_each_member's_sign": {"agree": 2, "disagree": 0}, "on_each_pair's_order": {"agree": 1, "disagree": 0}}, "HSE06-D3(BJ) against r²SCAN+rVV10": {"on_each_member's_sign": {"agree": 2, "disagree": 0}, "on_each_pair's_order": {"agree": 1, "disagree": 0}, "mean_difference": 0.065, "mean_absolute_difference_as_percent_of_the_mean_size": 1.7, "mean_absolute_difference_in_changes_between_members_as_percent_of_their_mean_size": 3.0}, "rev-vdW-DF2 against r²SCAN+rVV10": {"on_each_member's_sign": {"agree": 2, "disagree": 0}, "on_each_pair's_order": {"agree": 1, "disagree": 0}, "mean_difference": -0.24, "mean_absolute_difference_as_percent_of_the_mean_size": 6.5, "mean_absolute_difference_in_changes_between_members_as_percent_of_their_mean_size": 13.9}, "RPBE against r²SCAN+rVV10": {"on_each_member's_sign": {"agree": 2, "disagree": 0}, "on_each_pair's_order": {"agree": 1, "disagree": 0}, "mean_difference": -0.865, "mean_absolute_difference_as_percent_of_the_mean_size": 23.3, "mean_absolute_difference_in_changes_between_members_as_percent_of_their_mean_size": 8.9}}}, {"quantity": "the reaction energy, in eV"}]}